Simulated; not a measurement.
{"formula": "YAu4Zn2Al", "space_group": "R-3m", "property": "plasma frequency and Fermi velocity", "method": {"name": "r²SCAN", "program": "The DFT code and BoltzTraP2 26.3.1", "known_error": "In our tests on 28 metals, its plasma frequencies missed the measured ones by 13% in the median and were mostly too high, most of all in the magnets Fe and FeSn, at 1.7 and 2.6 times the measured."}, "notes": ["BoltzTraP2 interpolated the bands from 1008 irreducible k-points. The sums over the Fermi surface are at 300 K, without spin–orbit coupling. The plasma frequency is Drude's, unscreened. All electrons are taken to have one mean free path λ, which isn't calculated. Correlations that make electrons heavier are left out."], "values": {"plasma_frequency_eV": 6.3, "rms_fermi_velocity_1e5_m_per_s": 9.32, "resistivity_times_mean_free_path_1e-16_ohm_m2": 11.9, "lowest_plasma_frequency_eV": 5.27, "highest_plasma_frequency_eV": 6.75, "resistivity_times_mean_free_path_along_best_axis_1e-16_ohm_m2": 10.6, "resistivity_times_mean_free_path_along_worst_axis_1e-16_ohm_m2": 16.1}, "structure": {"cell": {"a": 4.406, "c": 25.796}, "sites": [["Y", "3a", 0, 0, 0], ["Au", "6c", 0, 0, 0.1332], ["Au", "6c", 0, 0, 0.3967], ["Zn", "6c", 0, 0, 0.2468], ["Al", "3b", 0, 0, 0.5]], "relaxed_in": "r²SCAN", "starting_structure": "a calculated one from the Alexandria database"}, "ground_state": {"method": "r²SCAN", "program": "dft", "energy_above_hull_meV_per_atom": 55, "magnetic_order": "none"}, "notes_on_the_results": {"notes": ["The plasma frequency is 6.75 eV in the ab plane and 5.27 along c, with a root mean square of 6.30. On their own k-mesh, these sums have 0.32 states per eV and atom at the Fermi level.", "The resistivity times λ is 10.6 × 10⁻¹⁶ Ω m² in the ab plane and 16.1 along c, with a harmonic mean of 11.9."]}, "run_times": {"this_property": ["r²SCAN single point with band energies, 2 runs (8 atoms, 392 k-points): 15 s (bands at 66 k-points) and 22 s (bands at 144 k-points) on 4 vCPUs (AMD EPYC).", "r²SCAN single point with band energies, 5 runs (8 atoms, 392 k-points): from 12 s (bands at 438 k-points) to 16 s (bands at 320 k-points) on 16 vCPUs (AMD EPYC), summing to 69 s.", "BoltzTraP2, band interpolation and Boltzmann transport, 4 runs (8 atoms, 6 bands): from 12 s (66 irreducible k-points) to 14 s (1,008 irreducible k-points) on 4 vCPUs (AMD EPYC), summing to 50 s.", "Together these used 24 vCPU-minutes."]}}